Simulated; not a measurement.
{"film": "amorphous InGaZnO₄ of low density (4.75 g/cm³)", "defect": "an oxygen vacancy", "method": "Plane-wave PAW DFT in VASP 6.6.1, with the potentials In_d, Ga_d_GW, Zn, O and H, at 450 eV, in a periodic amorphous cell of about 72 metal atoms, made self-consistent at the one k-point (¼, ¼, ¼). Each run begins with a rough one in PBEsol, which in a charged cell gives a BRMIX warning, as it starts from neutral atoms. Every run is a single point at a structure that r²SCAN relaxed in our DFT code, in a cell that a learned potential had quenched. A defect's structure is a minimum from a search about one site. It needn't be the lowest there, nor its charge the stable one. The cell has one defect for about 100 O, and a uniform background cancels any charge. Its O are matched to the perfect film's by the least movement, which also names any vacant site, and a distance from the defect is from the nearest of that site and its H. r²SCAN and LAK are meta-GGAs, and HSE06 is a screened hybrid. A shift is a core electron's binding energy, as XPS sees it, less its element's mean in the perfect cell. An initial-state shift has no hole, and is that of the depth of r²SCAN's 1s level, for the metals too. A shift with the hole comes from the cost in total energy of taking an electron from one atom's O 1s, In 3d, Ga 2p or Zn 2p shell and out of the cell, while the valence electrons relax, without spin, and the atoms and the other core electrons are held. That cost less the 1s level's depth is set against its mean over eight O, or two atoms of that metal, drawn at random from the perfect cell, and the difference is added to the initial-state shift. A defect's cell is aligned with the perfect one on the levels of the half of the atoms that lie furthest from the defect. The atoms described are any hydroxyl's O, the nearest metal to any H on metal and, where electrons are trapped, the nearby metal or pair of metals whose spheres gain most s electrons in r²SCAN. Beside an H, those must also match the metals that hold the electrons in our DFT code. If that leaves no O or no metal, the most changed one is added, which is that within 4 Å whose 1s level the defect moves most, up or down. In, Ga and Zn count as bonded to O within 2.65, 2.35 and 2.5 Å, and to H within 2.45, 2.2 and 2.25, and H to O within 1.3.", "film's_making": "The film is modelled by 8 cubic, periodic and stoichiometric cells of 168 atoms, with no surface and no hydrogen of their own. A learned potential cooled each from a melt, at 10 K/ps from 1,900 to 700 K, in a swollen box that it then released, which left it less dense, with wider voids. r²SCAN relaxed the cells to zero pressure, though a cube keeps a shear stress of about 1 GPa, and aged them: it put a vacancy (neutral, and +2) or a proton at each O, or a hydride beside each metal atom, relaxed, undid that and relaxed again, and kept any form that was over 0.04 eV lower with no O–O or metal–metal bond. A wider search can still find lower ones. A sputtered or ALD film isn't made so, and its structure may differ.", "known_errors": "An initial-state shift can have the wrong sign beside a defect: in our first 450 or so defects, r²SCAN's hole added 0.4 to 1.0 eV at a hydroxyl, and took 0.3 to 1.0 eV from a metal with trapped electrons, 0.2 ± 0.1 from a hydride's metal and 0.1 ± 0.2 from an O beside a vacancy. Beside a charged defect that was alone, with no free carriers, the shifts would be roughly 0.2 eV higher for each positive charge and lower for each negative one, which can be 100% of them, and that isn't added. The few drawn atoms leave the zero of the shifts with a hole unsure by about 0.04 eV, or 8% of a shift of 0.5 eV. In five defects' cells, a cutoff of 600 eV or four k-points moved r²SCAN's shifts by at most 0.01 eV, or 2% of their mean size. Between gases, such shifts were within about 5% of those of PySCF with all electrons, though each metal had only two or three gases. No larger cell was tried, and no second code has repeated a film.", "lab_check": "Against hydroxyls' measured O 1s shifts in eight crystalline hydroxides and oxyhydroxides, r²SCAN's were 14% (0.16 eV) off on average, mostly too small, which passes our bar of 25%. LAK's and HSE06's were 12% off. In amorphous InGaZnO₄, ZnGa₂O₄ and ZnAl₂O₄, seven separations of O 1s from a metal's line, less the same in that metal's own oxide, were 92% (0.23 eV) off in r²SCAN, which misses that bar, though the sources themselves scatter by 0.1 to 0.3 eV. The shifts of metal–metal bonds in GaSe and InSe had the right sign and were 33% too small, but are too few for a test. No shift at a vacancy or a hydride was checked.", "series": "XPS shifts: oxygen vacancies in amorphous InGaZnO₄ of low density (4.75 g/cm³)", "cell": {"name": "cell 4, site 78", "atoms_with_no_defect": "In24 Ga24 Zn24 O96", "side_Å": 13.71, "film's_density_g/cm³": 4.75}, "charge": "+2", "metals_about_the_vacant_site_in_the_perfect_film": "InGaZn", "atoms_within_4_Å_of_the_defect_or_described_below,_by_their_numbers_in_this_cell,_xyz_in_Å": "the vacant site: 0.00 0.00 0.00; O 85: -0.21 -1.08 1.42; Zn 59: 1.15 0.50 1.48; In 6: -2.05 -0.57 0.45; O 77: 2.17 0.07 -0.19; Ga 33: 1.80 -1.50 -1.00; O 135: 0.06 2.08 1.61; O 121: -2.07 -0.97 -1.57; O 116: -2.61 1.16 1.37; Ga 29: 0.20 -2.88 1.38; O 143: 1.42 -2.93 -0.01; Ga 36: 2.69 1.42 -1.36; Ga 38: -1.59 2.80 1.27; O 139: 1.75 2.88 -0.90; O 80: 1.61 -1.50 -2.75; O 153: 2.47 1.67 2.50; O 156: -1.34 3.69 -0.32", "atoms": [{"line": "O 1s of atom 77", "is": "the most changed O within 4 Å", "neighbours_(and_how_many_O_each_metal_has)": "Ga at 1.80 Å (3 O), Ga at 1.86 Å (4 O), Zn at 2.01 Å (4 O)", "from_the_defect_Å": 2.18, "in_the_perfect_film": "Ga at 1.81 Å (4 O), Ga at 1.89 Å (4 O), Zn at 2.04 Å (4 O)", "moved_from_there_Å": 0.47, "initial-state_shift_in_r²SCAN_eV": 0.87, "of_which_the_change_from_the_perfect_film_eV": 1.22, "shift_with_the_hole_eV": {"r²SCAN": 1.04, "LAK": 1.04, "HSE06": 1.08}}, {"line": "Ga 2p of atom 33", "is": "the most changed metal within 4 Å", "neighbours": "O at 1.76, 1.77 and 1.80 Å; nearest metal Ga at 3.07 Å", "from_the_defect_Å": 2.54, "in_the_perfect_film": "O at 1.83, 1.84, 1.85 and 1.89 Å; nearest metal Zn at 2.80 Å", "moved_from_there_Å": 0.7, "initial-state_shift_in_r²SCAN_eV": 0.93, "of_which_the_change_from_the_perfect_film_eV": 1.49, "shift_with_the_hole_eV": {"r²SCAN": 0.97, "LAK": 0.93, "HSE06": 1.05}}], "other_atoms_within_4_Å": {"columns": "the atom (and its neighbours), its distance from the defect in Å, its initial-state shift in r²SCAN, and the change in that from the perfect film, in eV", "rows": ["O 85 (InGaZn, was In2Ga) 1.79 0.52 0.95", "Zn 59 (4 O) 1.94 0.22 0.78", "In 6 (4 O, was 5 O) 2.17 0.24 0.95", "O 135 (Ga2Zn) 2.64 -0.38 0.38", "O 121 (InGaZn) 2.78 0.24 0.84", "O 116 (In2Ga) 3.16 0.06 0.38", "Ga 29 (4 O) 3.20 0.59 0.69", "O 143 (Ga2Zn) 3.26 0.39 0.67", "Ga 36 (4 O) 3.33 0.30 0.32", "Ga 38 (4 O) 3.46 -0.12 0.19", "O 139 (InGaZn) 3.49 0.01 -0.14", "O 80 (Ga2Zn) 3.52 0.11 0.61", "O 153 (GaZn3) 3.88 -0.23 0.28", "O 156 (Ga2Zn) 3.94 0.14 0.00"]}, "initial-state_shifts_in_r²SCAN_of_the_cell's_95_O": {"mean_change_from_the_perfect_film_of_the_10_within_4_Å_eV": 0.52, "greatest_eV": {"here": 0.99, "at_the_same_sites_in_the_perfect_film": 0.94}, "number_over_+0.8_eV": {"here": 4, "at_the_same_sites_in_the_perfect_film": 2}}, "rough_addition_to_the_shifts_beside_the_defect_if_it_were_alone,_with_no_background_or_free_carriers,_as_a_point_charge_in_the_film's_calculated_static_permittivity_eV": 0.61, "mean_seconds_for_one_hole_on_16_vCPUs,_with_the_last_two_starting_from_r²SCAN's_orbitals": {"the start in PBEsol": 309, "r²SCAN": 606, "LAK": 866, "HSE06": 2933}, "run_times": ["r²SCAN ground state, with core levels and field gradients, in VASP, 2 runs (167 to 168 atoms): 566 to 971 s each on 16 vCPUs (AMD EPYC, Intel Xeon).", "single points with a core hole in r²SCAN, then LAK, then HSE06, in VASP, 2 runs (167 atoms): 3,987 to 5,446 s each on 16 vCPUs (AMD EPYC, Intel Xeon).", "LAK ground state, with core levels and field gradients, in VASP (167 atoms): 1,151 s on 16 vCPUs (AMD EPYC).", "HSE06 ground state, with core levels and field gradients, in VASP (167 atoms): 4,440 s on 16 vCPUs (AMD EPYC)."]}